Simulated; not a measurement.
{"formula": "Cu2SO4", "space_group": "C2/c", "property": "large polarons", "method": {"name": "r²SCAN, by Fröhlich's model and Feynman's solution of it, from the band masses, the Born charges and the vibrations at Γ", "program": "dft", "known_error": "In our tests on six simple semiconductors and halides, the electrons' coupling lay within 20% of the value that follows from measurements in five (listed by Devreese, arXiv:cond-mat/0004497) and was half of it in CuCl (whose measured phonon we took from memory), and holes, edges of d or f bands and compounds of Pb, Bi or Po weren't tested."}, "notes": ["Masses are in electron masses, at the polar phonons' energy from each band edge, and α is the Fröhlich coupling. The model leaves out short-range forces, which can trap a carrier whatever its α.", "Here k is in the reciprocal vectors of the cell that is given.", "The remaining notes are on the crystal's structure and ground state.", "r²SCAN binds monovalent Cu in oxides too weakly against divalent Cu and the metal, by about 0.1 eV for each Cu atom in our test against measurement. So it makes Cu₂O unstable against CuO and Cu, though the real one is stable.", "r²SCAN puts Cu's and Ag's filled d levels too high, so such a compound's gap is typically 0.8 to 1.5 eV too narrow, and can close."], "caution": "Some of these results are doubtful; see the notes after them.", "structure": {"cell": {"a": 9.125, "b": 4.644, "c": 9.672, "beta": 117.71}, "sites": [["Cu", "8f", 0.2298, 0.047, 0.083], ["S", "4e", 0, 0.9446, 0.25], ["O", "8f", 0.0783, 0.1337, 0.39], ["O", "8f", 0.1266, 0.238, 0.7353]], "relaxed_in": "r²SCAN", "starting_structure": "a calculated one from the Open Quantum Materials Database"}, "values": {"electron_frohlich_coupling": 3.19, "electron_polaron_binding_meV": 109, "electron_polaron_mass_m_e": 1.6, "hole_frohlich_coupling": 6.28, "hole_polaron_binding_meV": null, "hole_polaron_mass_m_e": null, "mean_longitudinal_polar_phonon_meV": 33}, "ground_state": {"method": "r²SCAN", "program": "dft", "energy_above_hull_meV_per_atom": 101, "magnetic_order": "none"}, "notes_on_the_results": {"notes": ["ε∞ is 3.26 and ε₀ is 6.63, and 1/ε∞ − 1/ε₀, as a mean over directions, is 0.155. The longitudinal polar modes that screen most lie between 13 and 138 meV. One mean stands for them only roughly.", "Electrons, at Γ: the conductivity mass is 0.76, and α uses ⟨√m⟩² = 0.80. Summed over the polar modes, α is 3.19, and with a mean phonon of 33 meV the length √(ħ/2mω) is 12.1 Å. The polaron is bound by 109 meV, and its mass is 1.6.", "Holes, at a point near k = (0, 0.64, 0): the conductivity mass is 3.0, and α uses ⟨√m⟩² = 3.1. Summed over the polar modes, α is 6.28, and with a mean phonon of 33 meV the length √(ħ/2mω) is 6.1 Å. The polaron is bound by 231 meV, and its mass is 31. The polaron's binding and mass count as no value, since so strongly coupled a carrier may well trap itself and hop, which a large polaron's model doesn't describe.", "The remaining notes are on the crystal's structure and ground state.", "Another structure of this formula, one from the Materials Project in space group Fddd, lies 27 meV per atom below the crystal."]}, "run_times": {"this_property": ["r²SCAN DFPT Γ-point phonons, permittivity and Born charges with their ground state (14 atoms, 100 k-points, further k-points of its own for the field's response): 92 s on 16 vCPUs (Intel Xeon).", "r²SCAN single point with band energies, 2 runs (14 atoms, 64 k-points): 6 s (bands at 105 k-points) and 21 s (bands at 197 k-points) on 16 vCPUs.", "r²SCAN single point with band energies (14 atoms, 64 k-points, bands at 1 k-point): 8 s on 4 vCPUs (Intel Xeon).", "Together these used 32 vCPU-minutes."]}}